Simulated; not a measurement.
{"material": "amorphous Zr₀.₆Ga₀.₄O₁.₁N₀.₄₇ on 4H-SiC", "family": "amorphous insulators on GaN and silicon carbide", "design": {"channel": "4H-SiC", "host": "Zr", "guest": "Ga", "share": 0.4, "nitrogen": 0.3}, "what": "one periodic stack of amorphous Zr₀.₆Ga₀.₄O₁.₁N₀.₄₇ and 4H-SiC(0001), with two interfaces", "formula": "Ga16Zr24C120H24N22O51Si120", "method": "Quenched from the melt with the learned potential PET-MAD, and partly relaxed in r²SCAN with the channel's inner planes held. The barriers use this stack's line-up, HSE06 edges for the channel, and dielectric-dependent PBE0 edges for the vibrating glass. The channel is two mirrored halves, whose backs are capped with hydrogen and face each other across a gap.", "check_against_measurements": {"summary": "Barriers for holes were compared with 18 photoemission values from three groups, mostly of simple oxides on GaN. A change of insulator within one group's values was 0.63 eV off, against 1.03 eV for predicting no change, but among the metal oxides alone it was hardly better than predicting no change. Barriers for electrons failed the same check (1.6 eV off, no better than no change), and oxynitrides, the interface's own dipole and the other properties are unchecked.", "properties": {"barrier for holes": {"bar": "missed, with an error in a change of 0.63 eV, where 0.5 was allowed and predicting no change gives 1.03", "least_change_taken_as_resolved": "0.65 eV"}}, "failed": {"barrier for electrons": "an error in a change of 1.63 eV, against a bar of 0.50 and 1.60 for predicting no change"}}, "known_limit": "Against 12 measured cases on GaN and SiC, ten of this method's conduction edges were within about 0.8 eV, as often high as low. MgO's was about 3 eV too low, and that of an oxide of Al and Ti 1.5 eV too high. So a change in the barrier for electrons between insulators was no better than predicting none.", "caveats": ["By our own rule, a cell is partly crystallised if its cations' strongest Bragg peak is over half a perfect crystal's. Glassy ones have 0.15 to 0.4 of it, and some lie between.", "The hybrid's gaps of these glasses can miss those of real films by about 2 eV either way. Silica's is 9.9 eV against a measured 8.9 (Afanas'ev and Stesmans, 2000), and MgO's barriers on GaN are 2.3 eV for holes and 0.1 for electrons, against a measured 1.2 and 2.8 (Supardan and colleagues, 2019)."], "quench_ps": 13.8, "partly_crystallised": false, "strongest_bragg_peak_of_the_cations": 0.284, "barriers_ev": {"electrons": -0.241, "holes": 1.168}, "r2scan_gap_at_one_k_point_ev": 2.171, "largest_force_left_ev_angstrom": 0.186, "structure_from_learned_potential": {"lattice_angstrom": [[9.228, 5.328, 0.0], [-9.228, 5.328, 0.0], [0.0, 0.0, 44.997]], "sites_fractional": [["Si", 0.0011, 0.5032, 0.6105], ["Si", 0.167, 0.8356, 0.6095], ["Si", 0.9974, 0.0012, 0.6099], ["Si", 0.1618, 0.3317, 0.6107], ["Si", 0.3304, 0.6664, 0.6094], ["Si", 0.3318, 0.1705, 0.6071], ["Si", 0.498, 0.5017, 0.6091], ["Si", 0.6631, 0.8304, 0.6086], ["Si", 0.5008, 0.0017, 0.6088], ["Si", 0.6627, 0.3347, 0.6085], ["Si", 0.8264, 0.6625, 0.6098], ["Si", 0.8292, 0.1665, 0.6072], ["C", 0.1661, 0.669, 0.5954], ["C", 0.3323, 0.001, 0.5951], ["C", 0.1627, 0.167, 0.5948], ["C", 0.3295, 0.4992, 0.596], ["C", 0.4975, 0.8324, 0.5953], ["C", 0.4994, 0.3367, 0.5945], ["C", 0.6648, 0.6661, 0.5943], ["C", 0.8302, 0.9984, 0.5949], ["C", 0.6637, 0.1693, 0.5941], ["C", 0.8325, 0.5, 0.5961], ["C", 0.9971, 0.8319, 0.5966], ["C", 0.9984, 0.3357, 0.5955], ["Si", 0.1666, 0.6671, 0.5533], ["Si", 0.333, 0.9997, 0.5531], ["Si", 0.1654, 0.1668, 0.5532], ["Si", 0.3324, 0.4996, 0.5536], ["Si", 0.4995, 0.833, 0.5532], ["Si", 0.5001, 0.3342, 0.5528], ["Si", 0.6665, 0.6666, 0.5529], ["Si", 0.8329, 0.9994, 0.5531], ["Si", 0.666, 0.1673, 0.5527], ["Si", 0.8334, 0.5, 0.5535], ["Si", 0.9994, 0.833, 0.5538], ["Si", 0.0002, 0.3343, 0.5535], ["C", 0.1667, 0.5, 0.5392], ["C", 0.3333, 0.8333, 0.5392], ["C", 0.1667, 1.0, 0.5392], ["C", 0.3333, 0.3333, 0.5392], ["C", 0.5, 0.6667, 0.5392], ["C", 0.5, 0.1667, 0.5392], ["C", 0.6667, 0.5, 0.5392], ["C", 0.8333, 0.8333, 0.5392], ["C", 0.6667, 1.0, 0.5392], ["C", 0.8333, 0.3333, 0.5392], ["C", 0.0, 0.6667, 0.5392], ["C", 0.0, 0.1667, 0.5392], ["Si", 0.1667, 0.5, 0.4971], ["Si", 0.3333, 0.8333, 0.4971], ["Si", 0.1667, 1.0, 0.4971], ["Si", 0.3333, 0.3333, 0.4971], ["Si", 0.5, 0.6667, 0.4971], ["Si", 0.5, 0.1667, 0.4971], ["Si", 0.6667, 0.5, 0.4971], ["Si", 0.8333, 0.8333, 0.4971], ["Si", 0.6667, 1.0, 0.4971], ["Si", 0.8333, 0.3333, 0.4971], ["Si", 0.0, 0.6667, 0.4971], ["Si", 0.0, 0.1667, 0.4971], ["C", 0.1667, 0.6667, 0.4831], ["C", 0.3333, 0.0, 0.4831], ["C", 0.1667, 0.1667, 0.4831], ["C", 0.3333, 0.5, 0.4831], ["C", 0.5, 0.8333, 0.4831], ["C", 0.5, 0.3333, 0.4831], ["C", 0.6667, 0.6667, 0.4831], ["C", 0.8333, 0.0, 0.4831], ["C", 0.6667, 0.1667, 0.4831], ["C", 0.8333, 0.5, 0.4831], ["C", 0.0, 0.8333, 0.4831], ["C", 0.0, 0.3333, 0.4831], ["Si", 0.1667, 0.6667, 0.4411], ["Si", 0.3333, 0.0, 0.4411], ["Si", 0.1667, 0.1667, 0.4411], ["Si", 0.3333, 0.5, 0.4411], ["Si", 0.5, 0.8333, 0.4411], ["Si", 0.5, 0.3333, 0.4411], ["Si", 0.6667, 0.6667, 0.4411], ["Si", 0.8333, 0.0, 0.4411], ["Si", 0.6667, 0.1667, 0.4411], ["Si", 0.8333, 0.5, 0.4411], ["Si", 0.0, 0.8333, 0.4411], ["Si", 0.0, 0.3333, 0.4411], ["C", 1.0, 0.5, 0.4273], ["C", 0.1667, 0.8333, 0.4273], ["C", 0.0, 0.0, 0.4273], ["C", 0.1667, 0.3333, 0.4273], ["C", 0.3333, 0.6667, 0.4273], ["C", 0.3333, 0.1667, 0.4273], ["C", 0.5, 0.5, 0.4273], ["C", 0.6667, 0.8333, 0.4273], ["C", 0.5, 1.0, 0.4273], ["C", 0.6667, 0.3333, 0.4273], ["C", 0.8333, 0.6667, 0.4273], ["C", 0.8333, 0.1667, 0.4273], ["Si", 1.0, 0.5, 0.3852], ["Si", 0.1667, 0.8333, 0.3852], ["Si", 0.0, 0.0, 0.3852], ["Si", 0.1667, 0.3333, 0.3852], ["Si", 0.3333, 0.6667, 0.3852], ["Si", 0.3333, 0.1667, 0.3852], ["Si", 0.5, 0.5, 0.3852], ["Si", 0.6667, 0.8333, 0.3852], ["Si", 0.5, 1.0, 0.3852], ["Si", 0.6667, 0.3333, 0.3852], ["Si", 0.8333, 0.6667, 0.3852], ["Si", 0.8333, 0.1667, 0.3852], ["C", 0.1667, 0.6667, 0.3712], ["C", 0.3333, 0.0, 0.3712], ["C", 0.1667, 0.1667, 0.3712], ["C", 0.3333, 0.5, 0.3712], ["C", 0.5, 0.8333, 0.3712], ["C", 0.5, 0.3333, 0.3712], ["C", 0.6667, 0.6667, 0.3712], ["C", 0.8333, 0.0, 0.3712], ["C", 0.6667, 0.1667, 0.3712], ["C", 0.8333, 0.5, 0.3712], ["C", 0.0, 0.8333, 0.3712], ["C", 0.0, 0.3333, 0.3712], ["H", 0.1667, 0.6667, 0.3474], ["H", 0.3333, 0.0, 0.3474], ["H", 0.1667, 0.1667, 0.3474], ["H", 0.3333, 0.5, 0.3474], ["H", 0.5, 0.8333, 0.3474], ["H", 0.5, 0.3333, 0.3474], ["H", 0.6667, 0.6667, 0.3474], ["H", 0.8333, 0.0, 0.3474], ["H", 0.6667, 0.1667, 0.3474], ["H", 0.8333, 0.5, 0.3474], ["H", 0.0, 0.8333, 0.3474], ["H", 0.0, 0.3333, 0.3474], ["Si", 0.002, 0.5011, 0.0008], ["Si", 0.1692, 0.8389, 0.0001], ["Si", 0.003, 0.0031, 0.9989], ["Si", 0.1711, 0.3361, 0.9998], ["Si", 0.3376, 0.6726, 0.9982], ["Si", 0.3373, 0.1685, 0.9994], ["Si", 0.5006, 0.5018, 0.9994], ["Si", 0.6699, 0.8371, 0.9981], ["Si", 0.5061, 0.0046, 0.0014], ["Si", 0.6708, 0.3348, 0.001], ["Si", 0.8342, 0.6702, 0.0001], ["Si", 0.8404, 0.1755, 0.002], ["C", 0.1697, 0.6702, 0.0133], ["C", 0.3373, 0.003, 0.0139], ["C", 0.17, 0.1682, 0.0133], ["C", 0.3364, 0.5048, 0.0132], ["C", 0.504, 0.8355, 0.0132], ["C", 0.5029, 0.3354, 0.0134], ["C", 0.6678, 0.6702, 0.0131], ["C", 0.8354, 0.003, 0.013], ["C", 0.6708, 0.1706, 0.0149], ["C", 0.8354, 0.5032, 0.0141], ["C", 0.0006, 0.836, 0.014], ["C", 0.0063, 0.3384, 0.0153], ["Si", 0.1674, 0.6671, 0.0556], ["Si", 0.3337, 0.0004, 0.056], ["Si", 0.1671, 0.1667, 0.0556], ["Si", 0.3338, 0.5011, 0.0554], ["Si", 0.5006, 0.8329, 0.0556], ["Si", 0.5002, 0.3336, 0.0558], ["Si", 0.6668, 0.6676, 0.0555], ["Si", 0.8336, 0.9999, 0.0556], ["Si", 0.6673, 0.1675, 0.0566], ["Si", 0.8338, 0.5008, 0.0561], ["Si", 0.9999, 0.8338, 0.0559], ["Si", 0.0016, 0.3345, 0.0565], ["C", 0.1667, 0.5, 0.0698], ["C", 0.3333, 0.8333, 0.0698], ["C", 0.1667, 1.0, 0.0698], ["C", 0.3333, 0.3333, 0.0698], ["C", 0.5, 0.6667, 0.0698], ["C", 0.5, 0.1667, 0.0698], ["C", 0.6667, 0.5, 0.0698], ["C", 0.8333, 0.8333, 0.0698], ["C", 0.6667, 1.0, 0.0698], ["C", 0.8333, 0.3333, 0.0698], ["C", 0.0, 0.6667, 0.0698], ["C", 0.0, 0.1667, 0.0698], ["Si", 0.1667, 0.5, 0.1119], ["Si", 0.3333, 0.8333, 0.1119], ["Si", 0.1667, 1.0, 0.1119], ["Si", 0.3333, 0.3333, 0.1119], ["Si", 0.5, 0.6667, 0.1119], ["Si", 0.5, 0.1667, 0.1119], ["Si", 0.6667, 0.5, 0.1119], ["Si", 0.8333, 0.8333, 0.1119], ["Si", 0.6667, 1.0, 0.1119], ["Si", 0.8333, 0.3333, 0.1119], ["Si", 0.0, 0.6667, 0.1119], ["Si", 0.0, 0.1667, 0.1119], ["C", 0.1667, 0.6667, 0.1259], ["C", 0.3333, 0.0, 0.1259], ["C", 0.1667, 0.1667, 0.1259], ["C", 0.3333, 0.5, 0.1259], ["C", 0.5, 0.8333, 0.1259], ["C", 0.5, 0.3333, 0.1259], ["C", 0.6667, 0.6667, 0.1259], ["C", 0.8333, 0.0, 0.1259], ["C", 0.6667, 0.1667, 0.1259], ["C", 0.8333, 0.5, 0.1259], ["C", 0.0, 0.8333, 0.1259], ["C", 0.0, 0.3333, 0.1259], ["Si", 0.1667, 0.6667, 0.1679], ["Si", 0.3333, 0.0, 0.1679], ["Si", 0.1667, 0.1667, 0.1679], ["Si", 0.3333, 0.5, 0.1679], ["Si", 0.5, 0.8333, 0.1679], ["Si", 0.5, 0.3333, 0.1679], ["Si", 0.6667, 0.6667, 0.1679], ["Si", 0.8333, 0.0, 0.1679], ["Si", 0.6667, 0.1667, 0.1679], ["Si", 0.8333, 0.5, 0.1679], ["Si", 0.0, 0.8333, 0.1679], ["Si", 0.0, 0.3333, 0.1679], ["C", 1.0, 0.5, 0.1817], ["C", 0.1667, 0.8333, 0.1817], ["C", 0.0, 0.0, 0.1817], ["C", 0.1667, 0.3333, 0.1817], ["C", 0.3333, 0.6667, 0.1817], ["C", 0.3333, 0.1667, 0.1817], ["C", 0.5, 0.5, 0.1817], ["C", 0.6667, 0.8333, 0.1817], ["C", 0.5, 1.0, 0.1817], ["C", 0.6667, 0.3333, 0.1817], ["C", 0.8333, 0.6667, 0.1817], ["C", 0.8333, 0.1667, 0.1817], ["Si", 1.0, 0.5, 0.2238], ["Si", 0.1667, 0.8333, 0.2238], ["Si", 0.0, 0.0, 0.2238], ["Si", 0.1667, 0.3333, 0.2238], ["Si", 0.3333, 0.6667, 0.2238], ["Si", 0.3333, 0.1667, 0.2238], ["Si", 0.5, 0.5, 0.2238], ["Si", 0.6667, 0.8333, 0.2238], ["Si", 0.5, 1.0, 0.2238], ["Si", 0.6667, 0.3333, 0.2238], ["Si", 0.8333, 0.6667, 0.2238], ["Si", 0.8333, 0.1667, 0.2238], ["C", 0.1667, 0.6667, 0.2378], ["C", 0.3333, 0.0, 0.2378], ["C", 0.1667, 0.1667, 0.2378], ["C", 0.3333, 0.5, 0.2378], ["C", 0.5, 0.8333, 0.2378], ["C", 0.5, 0.3333, 0.2378], ["C", 0.6667, 0.6667, 0.2378], ["C", 0.8333, 0.0, 0.2378], ["C", 0.6667, 0.1667, 0.2378], ["C", 0.8333, 0.5, 0.2378], ["C", 0.0, 0.8333, 0.2378], ["C", 0.0, 0.3333, 0.2378], ["H", 0.1667, 0.6667, 0.2616], ["H", 0.3333, 0.0, 0.2616], ["H", 0.1667, 0.1667, 0.2616], ["H", 0.3333, 0.5, 0.2616], ["H", 0.5, 0.8333, 0.2616], ["H", 0.5, 0.3333, 0.2616], ["H", 0.6667, 0.6667, 0.2616], ["H", 0.8333, 0.0, 0.2616], ["H", 0.6667, 0.1667, 0.2616], ["H", 0.8333, 0.5, 0.2616], ["H", 0.0, 0.8333, 0.2616], ["H", 0.0, 0.3333, 0.2616], ["O", 0.8164, 0.1601, 0.6429], ["N", 0.5192, 0.3652, 0.7654], ["O", 0.7015, 0.1764, 0.7596], ["O", 0.3275, 0.6671, 0.6466], ["O", 0.5043, 0.4956, 0.9631], ["N", 0.3545, 0.9266, 0.9136], ["Zr", 0.672, 0.1673, 0.6717], ["Ga", 0.8444, 0.6448, 0.8925], ["N", 0.5471, 0.5308, 0.7], ["Zr", 0.5283, 0.0328, 0.7888], ["O", 0.2563, 0.6864, 0.8678], ["N", 0.8293, 0.667, 0.9604], ["Ga", 0.6536, 0.4907, 0.9462], ["O", 0.4371, 0.099, 0.6905], ["N", 0.3412, 0.6821, 0.9587], ["N", 0.2056, 0.6159, 0.7765], ["O", 0.8189, 0.1242, 0.9189], ["Ga", 0.0104, 0.6738, 0.9481], ["O", 0.9191, 0.4097, 0.7721], ["Zr", 0.9896, 0.593, 0.7973], ["Zr", 0.0444, 0.5257, 0.8742], ["O", 0.1551, 0.7693, 0.8204], ["O", 0.5046, 0.5096, 0.6453], ["Ga", 0.8387, 0.8384, 0.9418], ["Zr", 0.2873, 0.6617, 0.8199], ["Zr", 0.7269, 0.9626, 0.7392], ["O", 0.869, 0.5557, 0.8578], ["Zr", 0.8263, 0.7919, 0.7881], ["O", 0.6554, 0.811, 0.6452], ["N", 0.1601, 0.847, 0.9622], ["Ga", 0.026, 0.1744, 0.6709], ["N", 0.9985, 0.0054, 0.9601], ["O", 0.0518, 0.4896, 0.8301], ["O", 0.6325, 0.0309, 0.7062], ["O", 0.908, 0.2326, 0.6921], ["O", 0.3316, 0.1785, 0.6429], ["N", 0.1164, 0.1066, 0.702], ["O", 0.5184, 0.8897, 0.7558], ["O", 0.1278, 0.114, 0.9048], ["Zr", 0.1662, 0.6717, 0.6758], ["Zr", 0.0082, 0.9824, 0.8678], ["Ga", 0.1553, 0.9314, 0.8038], ["N", 0.1695, 0.338, 0.9618], ["O", 0.6823, 0.3388, 0.9636], ["N", 0.3722, 0.5293, 0.8141], ["Zr", 0.4836, 0.8641, 0.9356], ["O", 0.0643, 0.4112, 0.9116], ["Ga", 0.7732, 0.113, 0.8801], ["O", 0.9327, 0.1769, 0.7467], ["N", 0.6961, 0.4598, 0.9083], ["O", 0.9903, 0.9125, 0.8225], ["O", 0.5173, 0.0118, 0.6446], ["N", 0.5148, 0.3713, 0.841], ["Ga", 0.1345, 0.2121, 0.7382], ["Zr", 0.6803, 0.9189, 0.8343], ["O", 0.869, 0.888, 0.7468], ["Zr", 0.835, 0.3272, 0.9334], ["Zr", 0.4213, 0.9338, 0.7183], ["O", 0.6573, 0.3356, 0.6461], ["Ga", 0.2314, 0.4364, 0.7846], ["O", 0.4356, 0.0828, 0.7501], ["O", 0.1774, 0.8423, 0.6471], ["O", 0.0812, 0.2712, 0.7995], ["N", 0.7134, 0.3475, 0.7059], ["O", 0.0145, 0.6477, 0.9072], ["O", 0.6909, 0.8322, 0.7014], ["Ga", 0.6323, 0.4541, 0.6749], ["O", 0.3396, 0.1585, 0.9627], ["Zr", 0.8832, 0.2144, 0.7919], ["O", 0.6172, 0.6591, 0.7673], ["Zr", 0.3735, 0.9212, 0.8705], ["O", 0.4654, 0.8709, 0.8224], ["N", 0.1627, 0.0829, 0.7632], ["O", 0.524, 0.0099, 0.9651], ["Zr", 0.5558, 0.52, 0.8078], ["O", 0.8054, 0.6496, 0.6466], ["Ga", 0.1782, 0.5066, 0.9466], ["N", 0.2761, 0.4217, 0.7436], ["O", 0.0682, 0.535, 0.7128], ["O", 0.1505, 0.3257, 0.6467], ["O", 0.6726, 0.8393, 0.9601], ["N", 0.8761, 0.0612, 0.8542], ["Zr", 0.8944, 0.3456, 0.7254], ["N", 0.3596, 0.074, 0.8062], ["Zr", 0.84, 0.8246, 0.6728], ["Zr", 0.2281, 0.011, 0.933], ["O", 0.6959, 0.1379, 0.8191], ["O", 0.5858, 0.9338, 0.8785], ["O", 0.6813, 0.7364, 0.826], ["O", 0.02, 0.5284, 0.6468], ["O", 0.2052, 0.863, 0.7064], ["Zr", 0.0573, 0.9012, 0.7335], ["N", 0.3552, 0.7127, 0.7039], ["O", 0.8544, 0.2055, 0.9663], ["O", 0.7955, 0.5914, 0.7992], ["O", 0.8249, 0.3097, 0.8828], ["N", 0.8735, 0.8285, 0.8994], ["Zr", 0.028, 0.1789, 0.9348], ["O", 0.2313, 0.0155, 0.8632], ["N", 0.9952, 0.0005, 0.6483], ["O", 0.5216, 0.1434, 0.8672], ["N", 0.9989, 0.4997, 0.9617], ["Ga", 0.3878, 0.1746, 0.8425], ["Zr", 0.4996, 0.6706, 0.6772], ["Ga", 0.6025, 0.2787, 0.7411], ["O", 0.9366, 0.7636, 0.7003], ["Ga", 0.4981, 0.5026, 0.7404], ["O", 0.0271, 0.7852, 0.7723], ["Zr", 0.2363, 0.0383, 0.6743], ["Ga", 0.2428, 0.587, 0.7364], ["O", 0.7632, 0.9713, 0.7896], ["Zr", 0.6678, 0.364, 0.8676], ["Ga", 0.3535, 0.1848, 0.773]]}, "structure_after_r2scan": {"lattice_angstrom": [[9.228, 5.328, 0.0], [-9.228, 5.328, 0.0], [0.0, 0.0, 44.997]], "sites_fractional": [["Si", 0.0011, 0.5011, 0.6106], ["Si", 0.1662, 0.8323, 0.6088], ["Si", 0.9985, 0.9999, 0.609], ["Si", 0.1646, 0.3317, 0.6098], ["Si", 0.3305, 0.6644, 0.609], ["Si", 0.3325, 0.1688, 0.6073], ["Si", 0.4968, 0.5018, 0.6083], ["Si", 0.6632, 0.8291, 0.6087], ["Si", 0.4991, 0.9983, 0.608], ["Si", 0.6625, 0.3337, 0.6101], ["Si", 0.8288, 0.6631, 0.6084], ["Si", 0.829, 0.1652, 0.6083], ["C", 0.1657, 0.6665, 0.5953], ["C", 0.3319, 0.9993, 0.5949], ["C", 0.1645, 0.1663, 0.5946], ["C", 0.3292, 0.4988, 0.595], ["C", 0.4976, 0.8306, 0.5951], ["C", 0.4999, 0.3357, 0.5951], ["C", 0.6653, 0.6656, 0.594], ["C", 0.8302, 0.9982, 0.5952], ["C", 0.6637, 0.1683, 0.5949], ["C", 0.832, 0.4974, 0.5964], ["C", 0.9985, 0.8314, 0.5956], ["C", 0.998, 0.3333, 0.5959], ["Si", 0.1665, 0.6664, 0.5532], ["Si", 0.3328, 0.9995, 0.553], ["Si", 0.1659, 0.1667, 0.553], ["Si", 0.3322, 0.4996, 0.5532], ["Si", 0.4995, 0.8324, 0.5531], ["Si", 0.5005, 0.3341, 0.5531], ["Si", 0.6664, 0.6666, 0.5528], ["Si", 0.8327, 0.9994, 0.5532], ["Si", 0.6662, 0.1676, 0.5531], ["Si", 0.833, 0.4989, 0.5536], ["Si", 0.9999, 0.8331, 0.5533], ["Si", 0.9998, 0.3337, 0.5536], ["C", 0.1667, 0.5, 0.5392], ["C", 0.3333, 0.8333, 0.5392], ["C", 0.1667, 1.0, 0.5392], ["C", 0.3333, 0.3333, 0.5392], ["C", 0.5, 0.6667, 0.5392], ["C", 0.5, 0.1667, 0.5392], ["C", 0.6667, 0.5, 0.5392], ["C", 0.8333, 0.8333, 0.5392], ["C", 0.6667, 1.0, 0.5392], ["C", 0.8333, 0.3333, 0.5392], ["C", 0.0, 0.6667, 0.5392], ["C", 0.0, 0.1667, 0.5392], ["Si", 0.1667, 0.5, 0.4971], ["Si", 0.3333, 0.8333, 0.4971], ["Si", 0.1667, 1.0, 0.4971], ["Si", 0.3333, 0.3333, 0.4971], ["Si", 0.5, 0.6667, 0.4971], ["Si", 0.5, 0.1667, 0.4971], ["Si", 0.6667, 0.5, 0.4971], ["Si", 0.8333, 0.8333, 0.4971], ["Si", 0.6667, 1.0, 0.4971], ["Si", 0.8333, 0.3333, 0.4971], ["Si", 0.0, 0.6667, 0.4971], ["Si", 0.0, 0.1667, 0.4971], ["C", 0.1667, 0.6667, 0.4831], ["C", 0.3333, 0.0, 0.4831], ["C", 0.1667, 0.1667, 0.4831], ["C", 0.3333, 0.5, 0.4831], ["C", 0.5, 0.8333, 0.4831], ["C", 0.5, 0.3333, 0.4831], ["C", 0.6667, 0.6667, 0.4831], ["C", 0.8333, 0.0, 0.4831], ["C", 0.6667, 0.1667, 0.4831], ["C", 0.8333, 0.5, 0.4831], ["C", 0.0, 0.8333, 0.4831], ["C", 0.0, 0.3333, 0.4831], ["Si", 0.1667, 0.6667, 0.4411], ["Si", 0.3333, 0.0, 0.4411], ["Si", 0.1667, 0.1667, 0.4411], ["Si", 0.3333, 0.5, 0.4411], ["Si", 0.5, 0.8333, 0.4411], ["Si", 0.5, 0.3333, 0.4411], ["Si", 0.6667, 0.6667, 0.4411], ["Si", 0.8333, 0.0, 0.4411], ["Si", 0.6667, 0.1667, 0.4411], ["Si", 0.8333, 0.5, 0.4411], ["Si", 0.0, 0.8333, 0.4411], ["Si", 0.0, 0.3333, 0.4411], ["C", 1.0, 0.5, 0.4273], ["C", 0.1667, 0.8333, 0.4273], ["C", 0.0, 0.0, 0.4273], ["C", 0.1667, 0.3333, 0.4273], ["C", 0.3333, 0.6667, 0.4273], ["C", 0.3333, 0.1667, 0.4273], ["C", 0.5, 0.5, 0.4273], ["C", 0.6667, 0.8333, 0.4273], ["C", 0.5, 1.0, 0.4273], ["C", 0.6667, 0.3333, 0.4273], ["C", 0.8333, 0.6667, 0.4273], ["C", 0.8333, 0.1667, 0.4273], ["Si", 1.0, 0.5, 0.3852], ["Si", 0.1667, 0.8333, 0.3852], ["Si", 0.0, 0.0, 0.3852], ["Si", 0.1667, 0.3333, 0.3852], ["Si", 0.3333, 0.6667, 0.3852], ["Si", 0.3333, 0.1667, 0.3852], ["Si", 0.5, 0.5, 0.3852], ["Si", 0.6667, 0.8333, 0.3852], ["Si", 0.5, 1.0, 0.3852], ["Si", 0.6667, 0.3333, 0.3852], ["Si", 0.8333, 0.6667, 0.3852], ["Si", 0.8333, 0.1667, 0.3852], ["C", 0.1667, 0.6667, 0.3712], ["C", 0.3333, 0.0, 0.3712], ["C", 0.1667, 0.1667, 0.3712], ["C", 0.3333, 0.5, 0.3712], ["C", 0.5, 0.8333, 0.3712], ["C", 0.5, 0.3333, 0.3712], ["C", 0.6667, 0.6667, 0.3712], ["C", 0.8333, 0.0, 0.3712], ["C", 0.6667, 0.1667, 0.3712], ["C", 0.8333, 0.5, 0.3712], ["C", 0.0, 0.8333, 0.3712], ["C", 0.0, 0.3333, 0.3712], ["H", 0.1667, 0.6667, 0.3474], ["H", 0.3333, 0.0, 0.3474], ["H", 0.1667, 0.1667, 0.3474], ["H", 0.3333, 0.5, 0.3474], ["H", 0.5, 0.8333, 0.3474], ["H", 0.5, 0.3333, 0.3474], ["H", 0.6667, 0.6667, 0.3474], ["H", 0.8333, 0.0, 0.3474], ["H", 0.6667, 0.1667, 0.3474], ["H", 0.8333, 0.5, 0.3474], ["H", 0.0, 0.8333, 0.3474], ["H", 0.0, 0.3333, 0.3474], ["Si", 0.9998, 0.497, 0.001], ["Si", 0.1661, 0.8343, 0.0003], ["Si", 0.0008, 0.9996, 0.9993], ["Si", 0.1696, 0.3324, 0.9998], ["Si", 0.3355, 0.669, 0.9977], ["Si", 0.3355, 0.1651, 0.9997], ["Si", 0.4989, 0.4988, 0.9995], ["Si", 0.6677, 0.8339, 0.9985], ["Si", 0.5048, 0.0018, 0.0008], ["Si", 0.6688, 0.331, 0.0016], ["Si", 0.8321, 0.6656, 0.0007], ["Si", 0.8388, 0.1722, 0.0024], ["C", 0.1679, 0.6668, 0.0134], ["C", 0.336, 0.9997, 0.0138], ["C", 0.1687, 0.1652, 0.0135], ["C", 0.335, 0.5018, 0.0132], ["C", 0.5018, 0.8329, 0.0131], ["C", 0.5012, 0.3324, 0.0136], ["C", 0.6661, 0.6672, 0.0134], ["C", 0.8338, 0.0003, 0.0133], ["C", 0.669, 0.167, 0.015], ["C", 0.8338, 0.4996, 0.0145], ["C", 0.9986, 0.8329, 0.0143], ["C", 0.0051, 0.3353, 0.0156], ["Si", 0.1671, 0.6664, 0.0556], ["Si", 0.3335, 0.9997, 0.0558], ["Si", 0.1668, 0.1661, 0.0556], ["Si", 0.3335, 0.5006, 0.0554], ["Si", 0.5, 0.8324, 0.0555], ["Si", 0.4998, 0.3329, 0.0558], ["Si", 0.6664, 0.6671, 0.0557], ["Si", 0.8332, 0.9995, 0.0557], ["Si", 0.6668, 0.1667, 0.0566], ["Si", 0.8336, 0.5002, 0.0563], ["Si", 0.9994, 0.8333, 0.056], ["Si", 0.0014, 0.3341, 0.0566], ["C", 0.1667, 0.5, 0.0698], ["C", 0.3333, 0.8333, 0.0698], ["C", 0.1667, 1.0, 0.0698], ["C", 0.3333, 0.3333, 0.0698], ["C", 0.5, 0.6667, 0.0698], ["C", 0.5, 0.1667, 0.0698], ["C", 0.6667, 0.5, 0.0698], ["C", 0.8333, 0.8333, 0.0698], ["C", 0.6667, 1.0, 0.0698], ["C", 0.8333, 0.3333, 0.0698], ["C", 0.0, 0.6667, 0.0698], ["C", 0.0, 0.1667, 0.0698], ["Si", 0.1667, 0.5, 0.1119], ["Si", 0.3333, 0.8333, 0.1119], ["Si", 0.1667, 1.0, 0.1119], ["Si", 0.3333, 0.3333, 0.1119], ["Si", 0.5, 0.6667, 0.1119], ["Si", 0.5, 0.1667, 0.1119], ["Si", 0.6667, 0.5, 0.1119], ["Si", 0.8333, 0.8333, 0.1119], ["Si", 0.6667, 1.0, 0.1119], ["Si", 0.8333, 0.3333, 0.1119], ["Si", 0.0, 0.6667, 0.1119], ["Si", 0.0, 0.1667, 0.1119], ["C", 0.1667, 0.6667, 0.1259], ["C", 0.3333, 0.0, 0.1259], ["C", 0.1667, 0.1667, 0.1259], ["C", 0.3333, 0.5, 0.1259], ["C", 0.5, 0.8333, 0.1259], ["C", 0.5, 0.3333, 0.1259], ["C", 0.6667, 0.6667, 0.1259], ["C", 0.8333, 0.0, 0.1259], ["C", 0.6667, 0.1667, 0.1259], ["C", 0.8333, 0.5, 0.1259], ["C", 0.0, 0.8333, 0.1259], ["C", 0.0, 0.3333, 0.1259], ["Si", 0.1667, 0.6667, 0.1679], ["Si", 0.3333, 0.0, 0.1679], ["Si", 0.1667, 0.1667, 0.1679], ["Si", 0.3333, 0.5, 0.1679], ["Si", 0.5, 0.8333, 0.1679], ["Si", 0.5, 0.3333, 0.1679], ["Si", 0.6667, 0.6667, 0.1679], ["Si", 0.8333, 0.0, 0.1679], ["Si", 0.6667, 0.1667, 0.1679], ["Si", 0.8333, 0.5, 0.1679], ["Si", 0.0, 0.8333, 0.1679], ["Si", 0.0, 0.3333, 0.1679], ["C", 1.0, 0.5, 0.1817], ["C", 0.1667, 0.8333, 0.1817], ["C", 0.0, 0.0, 0.1817], ["C", 0.1667, 0.3333, 0.1817], ["C", 0.3333, 0.6667, 0.1817], ["C", 0.3333, 0.1667, 0.1817], ["C", 0.5, 0.5, 0.1817], ["C", 0.6667, 0.8333, 0.1817], ["C", 0.5, 1.0, 0.1817], ["C", 0.6667, 0.3333, 0.1817], ["C", 0.8333, 0.6667, 0.1817], ["C", 0.8333, 0.1667, 0.1817], ["Si", 1.0, 0.5, 0.2238], ["Si", 0.1667, 0.8333, 0.2238], ["Si", 0.0, 0.0, 0.2238], ["Si", 0.1667, 0.3333, 0.2238], ["Si", 0.3333, 0.6667, 0.2238], ["Si", 0.3333, 0.1667, 0.2238], ["Si", 0.5, 0.5, 0.2238], ["Si", 0.6667, 0.8333, 0.2238], ["Si", 0.5, 1.0, 0.2238], ["Si", 0.6667, 0.3333, 0.2238], ["Si", 0.8333, 0.6667, 0.2238], ["Si", 0.8333, 0.1667, 0.2238], ["C", 0.1667, 0.6667, 0.2378], ["C", 0.3333, 0.0, 0.2378], ["C", 0.1667, 0.1667, 0.2378], ["C", 0.3333, 0.5, 0.2378], ["C", 0.5, 0.8333, 0.2378], ["C", 0.5, 0.3333, 0.2378], ["C", 0.6667, 0.6667, 0.2378], ["C", 0.8333, 0.0, 0.2378], ["C", 0.6667, 0.1667, 0.2378], ["C", 0.8333, 0.5, 0.2378], ["C", 0.0, 0.8333, 0.2378], ["C", 0.0, 0.3333, 0.2378], ["H", 0.1667, 0.6667, 0.2616], ["H", 0.3333, 0.0, 0.2616], ["H", 0.1667, 0.1667, 0.2616], ["H", 0.3333, 0.5, 0.2616], ["H", 0.5, 0.8333, 0.2616], ["H", 0.5, 0.3333, 0.2616], ["H", 0.6667, 0.6667, 0.2616], ["H", 0.8333, 0.0, 0.2616], ["H", 0.6667, 0.1667, 0.2616], ["H", 0.8333, 0.5, 0.2616], ["H", 0.0, 0.8333, 0.2616], ["H", 0.0, 0.3333, 0.2616], ["O", 0.8136, 0.1592, 0.6444], ["N", 0.504, 0.3583, 0.7672], ["O", 0.672, 0.2069, 0.7774], ["O", 0.3282, 0.6641, 0.6464], ["O", 0.5015, 0.4915, 0.9633], ["N", 0.3382, 0.9124, 0.9149], ["Zr", 0.6564, 0.1405, 0.6717], ["Ga", 0.8344, 0.6263, 0.8928], ["N", 0.5287, 0.4957, 0.7], ["Zr", 0.5102, 0.0158, 0.7927], ["O", 0.2495, 0.6569, 0.8703], ["N", 0.8256, 0.6578, 0.9612], ["Ga", 0.6499, 0.4828, 0.9471], ["O", 0.443, 0.0893, 0.6909], ["N", 0.3376, 0.6756, 0.9584], ["N", 0.2057, 0.6086, 0.7781], ["O", 0.8108, 0.1139, 0.92], ["Ga", 0.0055, 0.6647, 0.948], ["O", 0.9333, 0.3912, 0.7688], ["Zr", 0.9942, 0.5703, 0.7952], ["Zr", 0.0338, 0.5067, 0.8742], ["O", 0.1432, 0.7362, 0.8258], ["O", 0.495, 0.5146, 0.644], ["Ga", 0.8347, 0.8289, 0.9434], ["Zr", 0.2825, 0.6352, 0.8225], ["Zr", 0.7019, 0.8958, 0.7406], ["O", 0.8542, 0.5353, 0.858], ["Zr", 0.8372, 0.7765, 0.7895], ["O", 0.6568, 0.8117, 0.6455], ["N", 0.1526, 0.8377, 0.9626], ["Ga", 0.0488, 0.1723, 0.669], ["N", 0.9962, 0.999, 0.9605], ["O", 0.0422, 0.4671, 0.8303], ["O", 0.6333, 0.0067, 0.706], ["O", 0.9507, 0.2337, 0.6939], ["O", 0.3351, 0.1715, 0.6433], ["N", 0.1402, 0.1071, 0.6992], ["O", 0.5178, 0.8892, 0.7593], ["O", 0.1186, 0.1025, 0.905], ["Zr", 0.1688, 0.6641, 0.6755], ["Zr", 0.998, 0.9632, 0.8705], ["Ga", 0.1513, 0.9001, 0.8118], ["N", 0.1655, 0.3306, 0.9619], ["O", 0.6794, 0.3327, 0.9644], ["N", 0.3617, 0.5009, 0.8132], ["Zr", 0.4828, 0.8595, 0.9351], ["O", 0.0539, 0.3958, 0.9121], ["Ga", 0.7503, 0.0856, 0.8819], ["O", 0.8463, 0.1221, 0.7472], ["N", 0.6874, 0.4424, 0.9094], ["O", 0.9829, 0.8901, 0.8253], ["O", 0.5074, 0.9995, 0.6441], ["N", 0.5087, 0.3541, 0.8413], ["Ga", 0.1798, 0.227, 0.7314], ["Zr", 0.674, 0.8891, 0.834], ["O", 0.8769, 0.8682, 0.7482], ["Zr", 0.8281, 0.3172, 0.9341], ["Zr", 0.4272, 0.928, 0.7199], ["O", 0.6558, 0.3266, 0.6484], ["Ga", 0.215, 0.4118, 0.7841], ["O", 0.429, 0.0727, 0.7516], ["O", 0.1757, 0.8331, 0.6465], ["O", 0.0608, 0.2505, 0.7988], ["N", 0.7087, 0.3243, 0.71], ["O", 0.0036, 0.6278, 0.9071], ["O", 0.6861, 0.7954, 0.7013], ["Ga", 0.6215, 0.4075, 0.6836], ["O", 0.336, 0.1534, 0.9629], ["Zr", 0.8603, 0.18, 0.7904], ["O", 0.6138, 0.6678, 0.7639], ["Zr", 0.3599, 0.8963, 0.8726], ["O", 0.4551, 0.8444, 0.8268], ["N", 0.1599, 0.0944, 0.7602], ["O", 0.525, 0.0083, 0.9646], ["Zr", 0.5488, 0.4983, 0.8079], ["O", 0.8183, 0.6579, 0.6448], ["Ga", 0.1733, 0.499, 0.9467], ["N", 0.2742, 0.4226, 0.7432], ["O", 0.0694, 0.5307, 0.7131], ["O", 0.1629, 0.3289, 0.6459], ["O", 0.6699, 0.8339, 0.9608], ["N", 0.8519, 0.023, 0.8586], ["Zr", 0.9017, 0.3287, 0.724], ["N", 0.3414, 0.0564, 0.8077], ["Zr", 0.8447, 0.8188, 0.6704], ["Zr", 0.2195, 0.003, 0.9344], ["O", 0.6871, 0.0894, 0.8219], ["O", 0.5637, 0.9073, 0.8867], ["O", 0.6801, 0.7043, 0.8261], ["O", 0.0209, 0.5234, 0.6471], ["O", 0.2135, 0.8546, 0.7074], ["Zr", 0.0714, 0.9028, 0.7349], ["N", 0.3616, 0.7052, 0.7049], ["O", 0.8552, 0.2012, 0.9666], ["O", 0.7974, 0.5704, 0.7941], ["O", 0.8123, 0.2878, 0.8827], ["N", 0.8731, 0.8114, 0.902], ["Zr", 0.0209, 0.1719, 0.9354], ["O", 0.2209, 0.9929, 0.863], ["N", 0.9991, 0.9976, 0.6474], ["O", 0.5133, 0.122, 0.8668], ["N", 0.9954, 0.4929, 0.962], ["Ga", 0.379, 0.1573, 0.8443], ["Zr", 0.4969, 0.6523, 0.6754], ["Ga", 0.6067, 0.2784, 0.7472], ["O", 0.9566, 0.7833, 0.6994], ["Ga", 0.4943, 0.4979, 0.7408], ["O", 0.0482, 0.7882, 0.7752], ["Zr", 0.242, 0.0239, 0.6732], ["Ga", 0.2425, 0.5861, 0.7368], ["O", 0.7678, 0.9384, 0.7925], ["Zr", 0.6594, 0.3461, 0.8688], ["Ga", 0.3419, 0.1689, 0.7742]]}, "definitions": "The barrier for holes is the channel's valence edge less the insulator's, and that for electrons is the insulator's conduction edge less the channel's. By our own rule, the glass's valence edge passes over one filled level for every 20 anions, which in oxides usually puts it 0.2 to 0.7 eV under the highest, and with nitrogen can put it further. Its conduction edge passes over up to as many empty levels that are spread over fewer than ten atoms.", "run_times": ["r²SCAN and HSE06 on the channel's crystal (8 atoms): 8 s on 16 vCPUs (Intel Xeon).", "melt, quench and vibrations of the glass with PET-MAD, 6 runs (110 atoms): 1,210 to 2,549 s each on 4 vCPUs (AMD EPYC, Intel Xeon).", "r²SCAN relaxation of the glass in the DFT code, 6 runs (110 atoms): 257 to 848 s each on 16 vCPUs (Intel Xeon).", "levels of the glass in the DFT code, once with HSE06 and twice with dielectric-dependent PBE0, 6 runs (110 atoms): 378 to 1,066 s each on 16 vCPUs (Intel Xeon).", "melt and quench of the insulator on the channel with PET-MAD, 10 runs (281 atoms): 705 to 1,694 s each on 16 vCPUs (AMD EPYC, Intel Xeon).", "r²SCAN relaxation of the stack in the DFT code, 10 runs (377 atoms): 244 to 441 s each on 16 vCPUs (Intel Xeon)."]}